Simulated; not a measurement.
{"formula": "Sc5Si3", "space_group": "P6_3/mcm", "property": "Bader charges", "method": {"name": "r²SCAN, with Bader's analysis of an all-electron density by linearised augmented plane waves (LAPW), on the structure that was relaxed by PAW", "program": "The DFT code, after a first analysis in the DFT code", "known_error": "LAPW is used since a first analysis by PAW showed a very flat density between the atoms. There a small change of the density can create, remove or multiply the electrons outside the atoms, and the DFT code warns that even a small error or strain can change an atom's charge by over 1 e. We give no figure for LAPW's own error, and these values are for one functional, one volume and one k-mesh, and for its default basis. A larger basis can still change or remove a faint maximum."}, "notes": ["Sites are numbered by element in the order of the structure's list, and are given only where an element's atoms differ by 0.05 e or more.", "A Bader charge is not an oxidation state: in a salt it's usually smaller, and in an alloy it also counts how the atoms share the space.", "Our own script averages the atoms' charges, and gives any maximum of the density on a bond between two like atoms of a non-metal or metalloid to those atoms.", "Electrons between the atoms, as in an electride, count as an atom's unless the density has a maximum there."], "caution": "The crystal's structure or ground state is in some doubt; see the notes after the results.", "values": {"mean_charges_e": {"Sc": 1.39, "Si": -2.24}, "charges_of_unlike_sites_e": {"Sc1": 1.45, "Sc2": 1.35}, "mean_basin_volumes_Å3": {"Sc": 12.8, "Si": 30.2}, "electrons_outside_the_atoms_per_formula_unit": 0.22}, "structure": {"cell": {"a": 7.888, "c": 5.834}, "sites": [["Sc", "4d", "1/3", "2/3", 0], ["Sc", "6g", 0.242, 0, 0.25], ["Si", "6g", 0.6057, 0, 0.25]], "relaxed_in": "r²SCAN", "starting_structure": "a calculated one from the Materials Project"}, "ground_state": {"method": "r²SCAN", "program": "dft", "energy_above_hull_meV_per_atom": 0, "magnetic_order": "none"}, "notes_on_the_results": {"notes": ["The density has maxima away from the nuclei, whose 0.22 electrons per formula unit belong to no atom.", "Those maxima are faint: on the way to a nearby nucleus the density falls by at most 0.05%. The charges of a formula unit's atoms add up to the electrons outside the atoms, and so depend on them too.", "No other run in this record confirms LAPW's figures.", "The remaining notes are on the crystal's structure and ground state.", "Learned potentials relaxed some other structures of this formula and put them higher, and DFT didn't calculate them, so one may still be lower."]}, "run_times": {"this_property": ["r²SCAN single point with Bader charges (16 atoms, 441 k-points): 10 s on 16 vCPUs (Intel Xeon).", "r²SCAN all-electron LAPW single point with Bader charges (16 atoms, 441 k-points): 14 min on 4 vCPUs (Intel Xeon).", "Together these used 58 vCPU-minutes."]}}